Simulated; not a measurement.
{"formula": "MnSn2", "space_group": "I4/mcm", "property": "shifts of the vibrations at Γ with pressure", "method": {"name": "harmonic modes at Γ, from force constants by displacements in r²SCAN, in cells with 2% less and more volume, with the shape and atoms relaxed, in the same magnetic order", "program": "The DFT code, with our own scripts for the modes and their slopes", "known_error": "In our only test on a metal, Sb, the slope was nearly twice the measured one, while in 14 insulators without moments, half of 62 measured slopes, all under 10 cm⁻¹ per GPa, were met within 0.4."}, "notes": ["A Grüneisen parameter is −d ln ν/d ln V, and a slope is that times the frequency over the bulk modulus, both at zero pressure and 0 K.", "In our tests, two codes' Grüneisen parameters differed by up to 0.15 for lines above 170 cm⁻¹, and mostly by up to 0.4 for those from 90 to 150, and none under 90 was compared. For a line near 90 cm⁻¹ that pressure softens fast, they were −5.9 and −4.4.", "The k-points can move a metal's low modes far: in our tests a denser mesh raised one by half in one metal, and made a large imaginary one real in another.", "The values leave out spin–orbit coupling.", "The remaining notes are on the crystal's structure and ground state.", "r²SCAN puts grey tin, the reference for Sn, about 0.1 eV per atom too far below white tin, the metal (against the real difference in Mehl et al., arXiv:2010.07168). So a metal's formation energy can be about 0.1 eV too high for each Sn atom, as our fit to measured intermetallics also finds, with a wide scatter. That changes its energy above the hull only where elemental Sn is a competing phase.", "r²SCAN can give a metal moments that are too large, or that the real one lacks, and can choose the wrong order.", "r²SCAN's large moments on Mn made several metals' volumes over 5% too large in our tests."], "caution": "Some of these results are doubtful; see the notes after them.", "values": {"highest_mode_slope_cm-1_per_GPa": 6.6, "highest_mode_gruneisen_parameter": 1.67, "least_gruneisen_parameter_of_modes_from_50_cm-1": 1.4, "modes": [{"frequency_cm-1": 81, "symmetry": "B1u", "allowed_in": "neither Raman nor infrared", "gruneisen_parameter": 2.5, "slope_cm-1_per_GPa": 3.6, "kinetic_energy_and_motion": "Sn 100%"}, {"frequency_cm-1": 84, "symmetry": "Eu", "allowed_in": "infrared", "gruneisen_parameter": 2.1, "slope_cm-1_per_GPa": 3.1, "kinetic_energy_and_motion": "Sn 87%"}, {"frequency_cm-1": 103, "symmetry": "A1g", "allowed_in": "Raman", "gruneisen_parameter": 2.7, "slope_cm-1_per_GPa": 4.9, "kinetic_energy_and_motion": "Sn 100%"}, {"frequency_cm-1": 105, "symmetry": "Eg", "allowed_in": "Raman", "gruneisen_parameter": 2.0, "slope_cm-1_per_GPa": 3.7, "kinetic_energy_and_motion": "Sn 91%"}, {"frequency_cm-1": 108, "symmetry": "B1g", "allowed_in": "Raman", "gruneisen_parameter": 1.7, "slope_cm-1_per_GPa": 3.2, "kinetic_energy_and_motion": "Sn 100%"}, {"frequency_cm-1": 110, "symmetry": "A2g", "allowed_in": "neither Raman nor infrared", "gruneisen_parameter": 1.4, "slope_cm-1_per_GPa": 2.8, "kinetic_energy_and_motion": "Sn 89%"}, {"frequency_cm-1": 114, "symmetry": "B2g", "allowed_in": "Raman", "gruneisen_parameter": 2.5, "slope_cm-1_per_GPa": 5.1, "kinetic_energy_and_motion": "Sn 100%"}, {"frequency_cm-1": 139, "symmetry": "A2u", "allowed_in": "infrared", "gruneisen_parameter": 1.4, "slope_cm-1_per_GPa": 3.5, "kinetic_energy_and_motion": "Mn 81%, Sn 19%"}, {"frequency_cm-1": 186, "symmetry": "Eg", "allowed_in": "Raman", "gruneisen_parameter": 1.91, "slope_cm-1_per_GPa": 6.3, "kinetic_energy_and_motion": "Mn 91%"}, {"frequency_cm-1": 190, "symmetry": "Eu", "allowed_in": "infrared", "gruneisen_parameter": 1.8, "slope_cm-1_per_GPa": 6.0, "kinetic_energy_and_motion": "Mn 69%, Sn 31%"}, {"frequency_cm-1": 223, "symmetry": "A2g", "allowed_in": "neither Raman nor infrared", "gruneisen_parameter": 1.67, "slope_cm-1_per_GPa": 6.6, "kinetic_energy_and_motion": "Mn 89%"}], "bulk_modulus_GPa": 56, "percent_change_of_axes_for_1_percent_of_volume": {"a": 0.32, "c": 0.36}}, "structure": {"cell": {"a": 6.733, "c": 5.577}, "sites": [["Mn", "4a", 0, 0, 0.25], ["Sn", "8h", 0.1656, 0.6656, 0]], "relaxed_in": "r²SCAN", "starting_structure": "a measured one from the Crystallography Open Database"}, "ground_state": {"method": "r²SCAN", "program": "dft", "energy_above_hull_meV_per_atom": 49, "magnetic_order": "antiferromagnetic"}, "notes_on_the_results": {"notes": ["If it's really a metal, free electrons largely hide the infrared lines.", "A separate calculation of its harmonic spectrum, by frozen waves, found no imaginary mode at its own wavevectors.", "The remaining notes are on the crystal's structure and ground state.", "Its volume ends 6% larger than in the measured structure from which it began, which is beyond the usual error.", "In its magnetic order, a distortion shifts atoms by up to 0.03 Å, which is averaged out in the structure that is given."]}, "run_times": {"this_property": ["r²SCAN relaxation in a fixed cell, 5 runs (24 atoms, 192 k-points, spin-polarised): from 31 s (1 step) to 66 s (4 steps) on 16 vCPUs (AMD EPYC), summing to 3.8 min.", "r²SCAN finite-difference Γ-point phonons with their ground state, 3 runs (24 atoms, 192 k-points, spin-polarised): 57 to 63 min each on 16 vCPUs (AMD EPYC), summing to 3.0 h.", "Together these used 48 vCPU-hours."]}}